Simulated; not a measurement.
{"material": "amorphous SiO₂/largely crystalline HfO₂ with an oxide layer of 75% Sr and 25% Sc", "family": "dipole layers between amorphous silica and largely crystalline hafnia", "design": {"dopant": "Sc", "codopant": "Sr", "share": 75}, "added_cations_1e14_per_cm2": {"Sc": 1.81, "Sr": 5.44}, "method": "Learned potentials made this structure. NEP89 quenched the two films, and PET-MAD relaxed them, and then, with every mass set to 25 u, melted the middle of the stack at 5000 K, held it at 3200 K for 4.5 ps, cooled it to 1400 K in 9 ps and then to 100 K, and relaxed it. r²SCAN at 500 eV (PAW, Γ point, dipole correction) then relaxed it for up to 12 steps, towards 0.12 eV/Å. Atoms tagged 0 stayed where the potentials put them, and those tagged 2 moved as one body. The undoped stacks' and crystalline oxides' values were calculated beforehand in the DFT code, with the same PAW files. A threshold shift is the vacuum step of a blank, which is the same stack with a layer of HfO₂, less this stack's.", "check_against_measurements": "This method missed its check: for six elements, differences between mean shifts were 0.32 V off, where 0.25 was allowed and predicting no change gives 0.44. That supports a large change's direction, and not its size. The other quantities are unchecked. Measured with Sc alone, in other stacks: −0.05 V for a whole film of its oxide, with fixed charge taken out (Adachi et al., ECS Transactions 11(4), 157, 2007). Measured with Sr alone, in other stacks: the most negative of five caps of unknown dose (Kirsch et al., Applied Physics Letters, 2008), whose shifts were 0.25 to 0.6 V in size (Sivasubramani et al., VLSI Symposium 2007).", "limits": "There is no silicon channel, gate metal or fixed charge, and the layer was put at the interface by hand. The potentials have no explicit long-range electrostatics. PET-MAD's energies favour large dipoles more than r²SCAN's do, so it probably exaggerates differences between layers. The slab's free faces can set its gap. The melt's height is fixed by an assumed volume for each oxide, which the added thickness mostly repeats.", "note": "This is one small glass. Its step scatters from glass to glass by 0.6 to 1.2 V, depending on the layer, so only the mean of many is a prediction. A state's shares are as the DFT code divides it among the atoms, and another division would give other shares.", "zero_of_the_shifts": "The blank only adds HfO₂ to HfO₂, which should shift nothing, yet its vacuum step lies 0.26 ± 0.05 V from that of the stack with no layer, for an unknown cause. So the zero of these shifts is unsure by about that much, and those from the blank were mostly more negative than the measured ones.", "threshold_shift_of_all_cells_V": {"mean": -0.955, "standard_error": 0.077, "cells": 127, "mean_from_the_stack_with_no_layer": -0.691}, "r2SCAN": {"vacuum_step_hafnia_less_silica_eV": 0.429, "slab_gap_eV": 3.713, "highest_filled_state_shares": {"O": 0.96, "Si": 0.0, "Hf": 0.04, "Sr": 0.0, "Sc": 0.0}, "lowest_empty_state_shares": {"O": 0.64, "Si": 0.27, "Hf": 0.01, "Sr": 0.02, "Sc": 0.06}, "threshold_shift_V": -1.948, "largest_force_left_eV_per_angstrom": 0.083, "dopants": {"Sc": {"effective_coordination_number": 4.52, "oxygen_bond_angstrom": 2.058, "share_of_its_oxygens_on_Si": 0.73, "share_of_its_oxygens_on_Hf": 0.36}, "Sr": {"effective_coordination_number": 5.76, "oxygen_bond_angstrom": 2.544, "share_of_its_oxygens_on_Si": 0.59, "share_of_its_oxygens_on_Hf": 0.45}}, "Si_O_Si_bridges": 43, "oxygens_on_one_Si": 11, "O_O_bonds": 0}, "structure_from_the_learned_potentials": {"cell_angstrom": [10.5, 10.5, 29.0], "elements": "O Si O Si O O O Si O O Si Si O O Si Si O Si O Si O O O O O O Si O O Si Si O Si O O O O O O O O O Si O Si Si Si Si O O O O O O O O Si Si O O O O Si Si O O Si O O O O Si O O Hf O Hf O O O O O O O Hf Hf O Hf O O O O O O O O O O O Hf O Hf O O O Hf Hf O Hf O Hf O O O O Hf O O O O O Hf Hf Hf O Hf O Hf O O O O O Hf Hf O Hf Hf Hf O Hf O Hf O Sr Sr O O O Sr O O O Sr O Sr Sc O O Sc Sr", "tags": "10011010111001110001011000111001110010000001100101111000100010110011111012112111111111122212211122222221211122212221212122211111222121122221112211111111111111111", "positions_angstrom": [[0.01, 0.116, 13.742], [8.084, 5.656, 6.687], [2.458, 1.23, 7.884], [2.152, 1.925, 11.18], [4.254, 6.203, 10.015], [4.621, 7.228, 5.592], [2.352, 3.12, 9.976], [8.967, 0.831, 7.272], [2.141, 6.222, 16.444], [6.26, 8.545, 10.928], [4.492, 6.277, 11.6], [7.81, 8.662, 6.889], [7.625, 8.585, 8.522], [8.311, 6.954, 10.773], [3.297, 5.141, 13.882], [6.775, 9.371, 9.631], [8.011, 5.58, 8.316], [2.859, 3.557, 5.854], [8.404, 7.239, 6.36], [7.173, 7.498, 11.857], [5.014, 1.647, 7.33], [2.09, 9.325, 12.396], [8.663, 2.162, 11.184], [6.356, 9.006, 6.257], [0.539, 3.223, 8.052], [4.599, 8.04, 8.056], [7.31, 1.309, 10.992], [9.176, 4.573, 10.351], [3.558, 1.049, 14.773], [5.016, 5.669, 6.006], [3.93, 6.607, 8.482], [7.777, 10.449, 10.288], [1.232, 7.41, 9.32], [3.71, 7.53, 12.269], [9.648, 1.973, 6.323], [4.716, 5.544, 7.584], [1.379, 0.838, 10.258], [10.43, 6.488, 9.04], [6.643, 5.344, 5.922], [5.637, 10.237, 8.845], [2.336, 6.854, 8.24], [2.965, 3.714, 7.466], [6.07, 1.26, 8.477], [6.869, 3.922, 11.763], [4.099, 2.568, 14.989], [10.417, 3.417, 6.533], [4.815, 8.59, 6.526], [1.99, 7.619, 12.428], [9.85, 0.458, 8.566], [10.16, 9.74, 11.183], [2.014, 6.126, 13.43], [3.905, 4.864, 12.283], [1.633, 7.046, 10.876], [3.967, 4.629, 5.259], [7.546, 1.38, 7.83], [0.984, 8.976, 9.131], [0.408, 9.58, 12.656], [3.644, 0.997, 6.741], [3.87, 9.921, 6.311], [9.304, 4.615, 6.302], [6.037, 6.326, 12.043], [1.226, 3.705, 5.551], [8.933, 5.992, 9.587], [8.453, 3.736, 11.598], [8.76, 9.914, 6.484], [3.258, 1.998, 5.495], [0.257, 10.295, 9.767], [7.553, 7.936, 13.345], [6.214, 2.065, 9.897], [9.268, 4.166, 12.897], [0.388, 7.924, 13.045], [2.073, 2.758, 8.418], [8.12, 0.96, 18.011], [3.225, 9.202, 21.919], [7.009, 1.866, 16.599], [7.887, 6.359, 15.949], [1.473, 8.088, 22.204], [1.616, 7.512, 19.995], [4.866, 8.046, 20.134], [6.342, 1.114, 12.245], [10.348, 4.847, 15.832], [3.684, 0.755, 18.294], [6.307, 0.076, 15.984], [10.33, 8.138, 17.971], [3.183, 2.556, 18.965], [3.575, 6.352, 19.666], [1.409, 2.436, 19.939], [10.224, 0.175, 23.307], [8.472, 4.272, 23.733], [4.971, 4.272, 23.741], [8.844, 9.255, 16.049], [8.475, 1.467, 23.682], [1.476, 9.526, 23.731], [7.824, 5.64, 18.928], [1.285, 2.595, 12.32], [2.677, 4.755, 18.931], [10.223, 9.202, 21.918], [8.472, 9.524, 23.733], [4.973, 6.715, 23.684], [3.225, 5.422, 23.309], [10.22, 1.425, 21.722], [3.225, 0.172, 23.31], [1.47, 6.716, 23.676], [10.037, 3.051, 17.677], [1.469, 1.468, 23.68], [9.98, 1.958, 19.317], [10.194, 6.956, 19.535], [10.353, 5.387, 18.424], [6.724, 0.173, 23.309], [3.226, 3.952, 21.918], [8.472, 2.837, 22.207], [8.409, 2.954, 20.13], [6.719, 3.953, 21.92], [3.225, 1.426, 21.727], [4.974, 9.523, 23.736], [1.329, 4.549, 17.24], [6.718, 6.676, 21.727], [5.211, 3.053, 13.893], [6.721, 9.204, 21.917], [2.881, 3.728, 14.616], [10.223, 6.675, 21.723], [8.472, 8.088, 22.207], [6.722, 5.421, 23.311], [8.79, 9.522, 18.038], [2.988, 9.033, 16.662], [7.146, 8.31, 15.618], [5.364, 5.491, 19.921], [6.553, 7.217, 19.345], [1.476, 4.274, 23.733], [3.224, 6.676, 21.726], [4.977, 1.466, 23.686], [2.328, 2.863, 17.171], [8.475, 6.714, 23.677], [6.668, 3.959, 19.653], [8.724, 4.648, 17.095], [10.224, 3.95, 21.918], [4.973, 8.085, 22.208], [1.475, 2.837, 22.206], [10.224, 5.422, 23.306], [8.452, 8.109, 19.956], [3.845, 7.288, 16.245], [4.976, 2.893, 19.968], [4.972, 2.835, 22.21], [6.722, 1.427, 21.726], [4.485, 10.006, 12.989], [2.018, 9.627, 18.835], [8.139, 3.115, 15.544], [4.957, 2.433, 16.379], [3.64, 1.512, 11.624], [0.034, 7.347, 15.526], [4.422, 5.873, 14.732], [7.007, 8.391, 17.734], [5.175, 8.425, 15.172], [10.433, 2.445, 14.422], [10.322, 0.061, 18.975], [0.842, 4.743, 11.561], [4.292, 0.108, 16.47], [6.983, 3.563, 17.755], [4.673, 6.853, 17.934], [5.181, 2.798, 11.949], [6.954, 4.88, 14.141]]}, "structure_after_r2SCAN": {"cell_angstrom": [10.5, 10.5, 29.0], "elements": "O Si O Si O O O Si O O Si Si O O Si Si O Si O Si O O O O O O Si O O Si Si O Si O O O O O O O O O Si O Si Si Si Si O O O O O O O O Si Si O O O O Si Si O O Si O O O O Si O O Hf O Hf O O O O O O O Hf Hf O Hf O O O O O O O O O O O Hf O Hf O O O Hf Hf O Hf O Hf O O O O Hf O O O O O Hf Hf Hf O Hf O Hf O O O O O Hf Hf O Hf Hf Hf O Hf O Hf O Sr Sr O O O Sr O O O Sr O Sr Sc O O Sc Sr", "tags": "10011010111001110001011000111001110010000001100101111000100010110011111012112111111111122212211122222221211122212221212122211111222121122221112211111111111111111", "positions_angstrom": [[0.008, 0.064, 13.738], [8.084, 5.656, 6.687], [2.458, 1.23, 7.884], [2.14, 1.939, 11.158], [4.295, 6.198, 9.989], [4.621, 7.228, 5.592], [2.354, 3.137, 9.963], [8.967, 0.831, 7.272], [2.116, 6.268, 16.203], [6.234, 8.514, 10.867], [4.509, 6.298, 11.573], [7.81, 8.662, 6.889], [7.625, 8.585, 8.522], [8.32, 6.944, 10.744], [3.308, 5.177, 13.814], [6.773, 9.376, 9.621], [8.011, 5.58, 8.316], [2.859, 3.557, 5.854], [8.404, 7.239, 6.36], [7.176, 7.508, 11.799], [5.014, 1.647, 7.33], [2.083, 9.338, 12.345], [8.656, 2.158, 11.166], [6.356, 9.006, 6.257], [0.539, 3.223, 8.052], [4.599, 8.04, 8.056], [7.3, 1.311, 10.994], [9.191, 4.551, 10.318], [3.468, 1.1, 14.676], [5.016, 5.669, 6.006], [3.93, 6.607, 8.482], [7.761, 10.448, 10.293], [1.229, 7.409, 9.31], [3.73, 7.568, 12.199], [9.648, 1.973, 6.323], [4.716, 5.544, 7.584], [1.383, 0.853, 10.219], [10.43, 6.488, 9.04], [6.643, 5.344, 5.922], [5.637, 10.237, 8.845], [2.336, 6.854, 8.24], [2.965, 3.714, 7.466], [6.07, 1.26, 8.477], [6.851, 3.92, 11.698], [3.988, 2.608, 14.947], [10.417, 3.417, 6.533], [4.815, 8.59, 6.526], [2.009, 7.639, 12.368], [9.85, 0.458, 8.566], [10.145, 9.77, 11.162], [2.053, 6.187, 13.37], [3.898, 4.886, 12.221], [1.663, 7.027, 10.836], [3.967, 4.629, 5.259], [7.546, 1.38, 7.83], [0.984, 8.976, 9.131], [0.405, 9.569, 12.62], [3.644, 0.997, 6.741], [3.87, 9.921, 6.311], [9.304, 4.615, 6.302], [6.054, 6.333, 12.02], [1.226, 3.705, 5.551], [8.947, 5.976, 9.579], [8.437, 3.733, 11.562], [8.76, 9.914, 6.484], [3.258, 1.998, 5.495], [0.262, 10.302, 9.758], [7.581, 8.02, 13.244], [6.209, 2.063, 9.886], [9.237, 4.189, 12.853], [0.385, 7.909, 12.942], [2.073, 2.758, 8.418], [8.013, 1.057, 17.836], [3.144, 9.347, 21.627], [6.931, 1.942, 16.411], [7.889, 6.448, 15.78], [1.392, 8.233, 21.912], [1.517, 7.545, 19.696], [4.766, 8.158, 19.843], [6.331, 1.131, 12.241], [10.31, 4.911, 15.6], [3.605, 0.764, 18.137], [6.234, 0.162, 15.738], [10.233, 8.215, 17.751], [3.138, 2.601, 18.723], [3.485, 6.438, 19.398], [1.337, 2.574, 19.667], [10.142, 0.32, 23.015], [8.391, 4.418, 23.441], [4.89, 4.417, 23.448], [8.779, 9.378, 15.87], [8.394, 1.612, 23.39], [1.394, 9.672, 23.439], [7.813, 5.774, 18.719], [1.255, 2.585, 12.293], [2.673, 4.799, 18.632], [10.141, 9.347, 21.626], [8.391, 9.669, 23.441], [4.891, 6.86, 23.391], [3.143, 5.567, 23.017], [10.139, 1.57, 21.43], [3.144, 0.316, 23.018], [1.389, 6.861, 23.384], [10.016, 3.104, 17.415], [1.388, 1.613, 23.387], [9.924, 2.055, 19.088], [10.071, 7.004, 19.28], [10.323, 5.444, 18.165], [6.642, 0.318, 23.017], [3.144, 4.098, 21.626], [8.39, 2.982, 21.915], [8.353, 3.104, 19.839], [6.638, 4.098, 21.628], [3.144, 1.57, 21.435], [4.892, 9.668, 23.444], [1.304, 4.58, 16.997], [6.636, 6.821, 21.435], [5.135, 3.072, 13.861], [6.639, 9.349, 21.625], [2.818, 3.794, 14.523], [10.142, 6.82, 21.431], [8.39, 8.233, 21.915], [6.64, 5.566, 23.019], [8.709, 9.62, 17.861], [2.906, 9.086, 16.424], [7.108, 8.418, 15.438], [5.294, 5.604, 19.669], [6.461, 7.326, 19.116], [1.395, 4.419, 23.441], [3.143, 6.821, 21.433], [4.895, 1.611, 23.393], [2.254, 2.852, 16.915], [8.393, 6.858, 23.385], [6.601, 4.086, 19.385], [8.709, 4.737, 16.902], [10.143, 4.096, 21.626], [4.892, 8.23, 21.916], [1.394, 2.982, 21.914], [10.143, 5.567, 23.014], [8.37, 8.251, 19.693], [3.789, 7.356, 16.017], [4.927, 3.003, 19.674], [4.891, 2.98, 21.918], [6.64, 1.572, 21.433], [4.49, 10.035, 12.969], [1.901, 9.668, 18.573], [8.097, 3.103, 15.334], [4.85, 2.475, 16.334], [3.631, 1.522, 11.575], [-0.036, 7.422, 15.393], [4.478, 5.872, 14.623], [6.914, 8.508, 17.507], [5.127, 8.482, 14.948], [10.373, 2.394, 14.435], [10.263, 0.169, 18.718], [0.8, 4.768, 11.669], [4.239, 0.135, 16.338], [6.928, 3.721, 17.476], [4.622, 6.94, 17.684], [5.152, 2.814, 11.93], [6.902, 4.908, 14.078]]}, "run_times": ["melt and quench of 2 cells with the learned potential PET-MAD, 64 runs (161 atoms): 1,983 to 5,101 s each on 4 vCPUs (AMD EPYC, Intel Xeon).", "r²SCAN relaxation, 127 runs (161 atoms): 94 to 748 s each on 16 vCPUs (AMD EPYC, Intel Xeon).", "HSE06 single point, 4 runs (161 atoms): 388 to 964 s each on 16 vCPUs (AMD EPYC, Intel Xeon)."]}